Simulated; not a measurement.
{"formula": "YScIrPd", "space_group": "F-43m", "property": "Mössbauer parameters", "of": {"nucleus": "193Ir"}, "method": {"name": "r²SCAN", "program": "dft", "known_error": "In our tests its isomer shifts missed 7 measured ones by 0.12 mm/s on average, of a range of 2.5, but none was in an alloy."}, "notes": ["The parameters are for atoms at rest. They are calculated with harder PAW data than usual. Velocities are for the γ ray of 73 keV.", "The isomer shift is against Ir metal, from the density at the nucleus by a straight line that is fitted to the measured shifts of 7 sites. So few sites make the known error itself unsure, and five of them are complex ions, which we calculated in salts of our own choice.", "The values leave out spin–orbit coupling."], "values": {"sites": {"Ir": {"isomer_shift_mm_per_s": 2.01, "quadrupole_splitting_mm_per_s": 0}}}, "structure": {"cell": {"a": 6.71}, "sites": [["Y", "4a", 0, 0, 0], ["Sc", "4b", 0.5, 0.5, 0.5], ["Ir", "4c", 0.25, 0.25, 0.25], ["Pd", "4d", 0.75, 0.75, 0.75]], "relaxed_in": "r²SCAN", "starting_structure": "a calculated one from the Alexandria database"}, "ground_state": {"method": "r²SCAN", "program": "dft", "energy_above_hull_meV_per_atom": 79, "magnetic_order": "none"}, "notes_on_the_results": {"notes": ["By Löwdin's projections, Ir's d orbitals hold 8.17 electrons. These counts move charge from anions to cations, so they compare only between sites with like neighbours, and to about 0.03 electron."]}, "run_times": {"this_property": ["r²SCAN single point with electric field gradients, 2 runs (4 atoms, 800 eV cutoff): 44 s (17×17×17 k-mesh) and 2.2 min (24×24×24 k-mesh) on 4 vCPUs (Intel Xeon).", "r²SCAN single point (4 atoms, 14×14×14 k-mesh): 14 s on 4 vCPUs (Intel Xeon).", "Together these used 13 vCPU-minutes."]}}